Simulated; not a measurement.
{"formula": "C8H7N3O3S", "space_group": "P-1", "property": "Bader charges", "method": {"name": "r²SCAN+rVV10, with Bader's analysis of the density", "program": "our DFT code", "known_error": "In our tests on over 100 crystals, our DFT code's and VASP's mean charges of an element differed by 0.01 e in the median, and by about 0.3 e at most, in perchlorates, where our DFT code's match a calculation with all the electrons."}, "notes": ["Sites are numbered by element in the order of the structure's list, and are given only where an element's atoms differ by 0.05 e or more.", "A Bader charge is not an oxidation state: in a salt it's usually smaller, and in an alloy it also counts how the atoms share the space.", "Our own script averages the atoms' charges, and gives any maximum of the density on a bond between two like atoms of a non-metal or metalloid to those atoms.", "The remaining notes are on the crystal's structure and ground state.", "In a crystal of molecules, the gap in r²SCAN+rVV10 was typically 35 to 45% narrower than by G₀W₀ in our tests."], "structure": {"cell": {"a": 3.811, "b": 9.999, "c": 11.886, "alpha": 104.99, "beta": 96, "gamma": 94.61}, "sites": [["C", "2i", -0.0053, 0.2421, 0.3621], ["C", "2i", -0.0037, 0.1242, 0.4162], ["C", "2i", 0.1108, 0.6323, 0.2255], ["C", "2i", 0.1258, 0.4583, 0.8576], ["C", "2i", 0.119, 0.4409, 0.339], ["C", "2i", 0.2756, 0.9226, 0.0943], ["C", "2i", 0.2559, 0.7706, 0.2143], ["C", "2i", 0.2696, 0.5946, 0.8517], ["H", "2i", 0.111, 0.0372, 0.3621], ["H", "2i", 0.1884, 0.9107, 0.002], ["H", "2i", 0.1509, 0.1572, 0.503], ["H", "2i", 0.2258, 0.4271, 0.935], ["H", "2i", 0.184, 1.0141, 0.1506], ["H", "2i", 0.273, 0.9149, 0.5763], ["H", "2i", 0.5629, 0.9291, 0.1111], ["O", "2i", 0.1192, 0.7973, 0.1171], ["O", "2i", 0.4826, 0.8459, 0.2882], ["O", "2i", 0.5067, 0.6692, 0.9219], ["N", "2i", 0.115, 0.6369, 0.7552], ["N", "2i", 0.1955, 0.7654, 0.7399], ["N", "2i", 0.1912, 0.3675, 0.4139], ["S", "2i", 0.2966, 0.6096, 0.357]], "relaxed_in": "r²SCAN+rVV10", "starting_structure": "a measured one from the Crystallography Open Database"}, "values": {"mean_charges_e": {"C": 0.66, "H": 0.08, "O": -1.18, "N": -0.93, "S": 0.49}, "charges_of_unlike_sites_e": {"C1": 1.06, "C2": -0.01, "C3": -0.23, "C4": 0.02, "C5": 0.88, "C6": 0.4, "C7": 1.72, "C8": 1.45, "H1": 0.06, "H2": 0.08, "H3": 0.06, "H4": 0.16, "H5": 0.07, "H6": 0.07, "H7": 0.08, "O1": -1.15, "O2": -1.22, "O3": -1.18, "N1": -0.89, "N2": -0.7, "N3": -1.21}, "mean_basin_volumes_Å3": {"C": 7.9, "H": 6.2, "O": 16.1, "N": 13.6, "S": 20.8}}, "ground_state": {"method": "r²SCAN+rVV10", "program": "our DFT code", "energy_above_hull_meV_per_atom": 276, "magnetic_order": "none"}, "notes_on_the_results": {"notes": ["The remaining notes are on the crystal's structure and ground state.", "Its volume ends 8% smaller than in the measured structure from which it began. The calculation leaves out thermal and zero-point expansion."]}, "run_times": {"this_property": ["Our DFT code, r²SCAN+rVV10 single point with Bader charges (44 atoms, 108 k-points): 31 s on 16 vCPUs (AMD EPYC)."]}}